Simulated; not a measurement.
{"property": "XPS core-level shifts at a defect", "host": "α-Al₂O₃", "formula": "Al2O3", "space_group": "R-3c", "defect": "Ca on a site of Al next to Hf on a site of Al", "symbol": "Ca_Al–Hf_Al(0)", "charge": 0, "series": ["Core-level shifts of Ca in α-Al₂O₃", "Core-level shifts of Hf in α-Al₂O₃", "Core-level shifts of the host's atoms around a guest on a site of Al next to Hf on a site of Al in α-Al₂O₃"], "method": "Every value is calculated by DFT, and not measured, in the plane-wave PAW program VASP 6.6.1. The cell has 190 sites, on a lattice from r²SCAN in our DFT code, with one mean-value k-point, a cutoff of 410 eV and the PAW files Al_GW, Ca_sv, Hf_sv_GW and O. The start is the lowest state of this charge in an earlier search of many sites, shapes and spins, in r²SCAN and HSE06. Its relaxation is in the meta-GGA r²SCAN, as a closed shell. That state's bonds, charges and core levels are used to choose at most three atoms, within 5.5 Å of the defect. On that structure, r²SCAN, the screened hybrid HSE06 and the GGA PBEsol give each one's binding energy as the difference of two total energies (ΔSCF), without and with a whole core hole. Its electron leaves the cell, the valence electrons relax, and the atoms and the other core electrons are held. The hole has no spin, and there is no spin–orbit coupling. Such an energy holds a constant of the PAW file, so only its shift is given, from a reference in the same supercell. Our own code aligns each cell with the perfect one by its far atoms' core levels, and takes out the potential of a charged defect's images, as Kumagai and Oba's point charges (Phys. Rev. B 89, 195205) in the crystal's calculated static permittivity. Bader charges are from critic2, with the smooth valence density summed in the whole density's basins, so they can differ from all-electron ones. The warm-ups start from neutral atoms' density, which in a charged cell draws a harmless warning from VASP's mixer (BRMIX).", "definitions": "A positive shift is to a higher binding energy. It's that between two peaks of one sample, with one Fermi level, in the limit of few defects. A defect that moves the Fermi level also moves all the peaks together, which isn't counted. A charged defect's own potential is counted, with no screening by free carriers or by a nearby defect of the other sign. The initial-state part is from the Kohn–Sham core level in the ground state, and the screening part is the rest, which is negative where the electrons screen the hole better than at the reference. The final state is the one that an SCF with a closed shell reached, and there are no satellites, widths or intensities. Few atoms lie beside a dilute defect, so a shift doesn't show that its peak could be seen. A small v is a vacancy.", "lab_check": "This method missed its lab check, whose mark was a mean miss of 25%. On 36 shifts of a host's atom with one or two known bonds changed, r²SCAN's mean miss was 0.63 eV, or 56% of the measured shifts' mean size (59% in HSE06 and 52% in PBEsol). Of the 34 that were measured at 0.3 eV or more, it gave 33 the right sign and 1 almost no shift, but it gave the smaller shift of Si–H in silicon the wrong sign. All are lines of O, C, Si, Ge or As, so no metal's line was checked, and none was measured at a lone defect in a bulk crystal. They are of the same bond at a surface, at an interface or in a film, where its strain, screening and charge differ. Our shift was too large in 13 of the 14 where our defect was charged (mostly O–H), and too small in 15 of the 22 where it was neutral. On 6 shifts between two forms of a guest, mostly in heavily doped or implanted samples, r²SCAN's mean miss was 2.55 eV (89%), with every sign right. Most of that miss is from two shifts in SiO₂ between forms of opposite charge, which it made about 2.5 times too large.", "known_error": "In our tests in r²SCAN, a cell about twice as large moved 35 shifts at 16 charged defects by a mean 0.02 eV (1.5% of their mean size) and at most 0.08, and 12 shifts at 6 neutral ones by a mean 0.04 eV (6%) and at most 0.15, at a deep defect in silicon. A cutoff of 600 eV with harder PAW files for the light elements moved 20 shifts by a mean 0.01 eV (0.7%). Like atoms' core levels in the perfect cells differ by up to 0.04 eV, and mostly by under 0.01, so a shift of under 0.1 eV means little. Searching 61 defects again, with three times the random moves, found a lower state at 7 of their 183 stable charges (4%).", "notes": ["In our tests on a few gas molecules, this PAW file for Hf, with its frozen core, made Hf 4f shifts from the HfO₂ molecule's line about 0.3 eV (19%) larger than all-electron ΔSCF's in PySCF."], "lines": [{"line": "Ca 2p", "atom": "Ca1", "which": "the defect's own Ca", "neighbours_in_r²SCAN": "6 O at 2.06 to 2.36 Å", "Bader_charge_in_r²SCAN_e": 1.49, "against": "the line of Ca_Al(-1) in the same crystal", "shift_eV": {"r²SCAN": 0.61, "HSE06": 0.62, "PBEsol": 0.58}, "agreement_between_methods": "The three methods agree on the sign. They span 0.04 eV, or 7% of their mean size.", "parts_in_r²SCAN_eV": {"initial_state": 0.67, "screening": -0.06}, "alignment_and_images_included_in_r²SCAN_eV": 0.42, "reference_sites_in_r²SCAN": [{"neighbours": "6 O at 2.08 to 2.29 Å", "Bader_charge_e": 1.49}]}, {"line": "Hf 4f", "atom": "Hf2", "which": "the defect's own Hf", "neighbours_in_r²SCAN": "6 O at 2.01 to 2.06 Å", "Bader_charge_in_r²SCAN_e": 2.6, "against": "the line of Hf_Al(+1) in the same crystal", "shift_eV": {"r²SCAN": -0.69, "HSE06": -0.68, "PBEsol": -0.68}, "agreement_between_methods": "The three methods agree on the sign. They span 0.01 eV, or 1% of their mean size.", "parts_in_r²SCAN_eV": {"initial_state": -0.68, "screening": -0.01}, "alignment_and_images_included_in_r²SCAN_eV": -0.33, "reference_sites_in_r²SCAN": [{"neighbours": "6 O at 1.97 to 2.12 Å", "Bader_charge_e": 2.6}]}, {"line": "O 1s", "atom": "O10", "which": "the O whose bonds the defect changes most, or one of several such, which is on or near a site of its own, 2.1 Å from the nearest part of the defect", "neighbours_in_r²SCAN": "2 Al at 1.84 to 1.86 Å, 1 Hf at 2.06 Å and 1 Ca at 2.36 Å", "Bader_charge_in_r²SCAN_e": -1.53, "against": "the line of O in the perfect crystal", "shift_eV": {"r²SCAN": -0.38, "HSE06": -0.35, "PBEsol": -0.38}, "agreement_between_methods": "The three methods agree on the sign. They span 0.03 eV, or 8% of their mean size.", "parts_in_r²SCAN_eV": {"initial_state": -0.12, "screening": -0.26}, "alignment_and_images_included_in_r²SCAN_eV": 0.09, "reference_sites_in_r²SCAN": [{"neighbours": "4 Al at 1.86 to 1.97 Å", "Bader_charge_e": -1.67}]}], "structure_in_r²SCAN": {"shape": "One Ca lies 0.38 Å from a 6-fold site of Al, with 6 O at 2.06 to 2.36 Å. One Hf lies on a 6-fold site of Al, with 6 O at 2.01 to 2.06 Å. Those two atoms are 3.01 Å apart.", "largest_force_eV_per_Å": 0.03, "triplet_above_the_closed_shell_at_this_structure_and_k_point_eV": 6.59, "nearest_and_most_shifted_atoms": {"columns": "atom, x, y and z (Å from the defect's middle), Bader charge (e), and initial-state shift (eV; Al 2p, Ca 2p, Hf 4f and O 1s) from its own site in the perfect crystal, or for one of the defect's own atoms from its reference", "rows": ["Ca1 0.000 0.000 1.506 +1.49 +0.67", "Hf2 0.000 0.000 -1.506 +2.60 -0.68", "O3 -0.798 -1.609 -2.415 -1.56 +0.36", "O4 1.793 0.113 -2.415 -1.56 +0.36", "O5 -0.994 1.496 -2.415 -1.56 +0.36", "O6 -1.111 -1.662 2.015 -1.62 -0.83", "O7 1.995 -0.131 2.015 -1.62 -0.83", "O8 -0.885 1.793 2.016 -1.62 -0.83", "O9 0.815 1.392 -0.218 -1.53 -0.12", "O10 -1.613 0.010 -0.218 -1.53 -0.12", "O11 0.798 -1.402 -0.218 -1.53 -0.12", "Al12 0.001 -2.854 -1.028 +2.51 +0.08", "Al13 2.471 1.429 -1.028 +2.51 +0.08", "Al14 -2.473 1.426 -1.028 +2.51 +0.08", "Al15 -0.011 2.804 0.664 +2.51 -0.10", "Al16 2.433 -1.392 0.664 +2.51 -0.10", "O17 3.936 -1.442 1.948 -1.67 -0.32", "O18 -0.719 4.130 1.949 -1.67 -0.32"]}, "references": {"Ca_Al(-1)": "One Ca lies on a 6-fold site of Al, with 6 O at 2.08 to 2.29 Å.", "Hf_Al(+1)": "One Hf lies on a 6-fold site of Al, with 6 O at 1.97 to 2.12 Å."}, "primitive_cell_Å": ["-4.7596 0.0000 0.0000", "2.3798 -4.1219 0.0000", "-2.3798 1.3740 4.3321"], "supercell_matrix": [[-2, -3, -1], [0, 2, -1], [3, 0, -1]], "nearest_image_Å": 12.7}, "run_times": ["r²SCAN relaxation in VASP, with core levels and a triplet's single point, 3 runs (190 atoms): 558 to 874 s each on 16 vCPUs (AMD EPYC, Intel Xeon).", "r²SCAN relaxation of the perfect cell in VASP, with core levels and Bader charges (190 atoms): 284 s on 16 vCPUs (AMD EPYC).", "r²SCAN single point in VASP, and its Bader charges in critic2, 4 runs (190 atoms): 166 to 361 s each on 16 vCPUs (AMD EPYC).", "r²SCAN single points without a core hole and with each, in VASP, from a semilocal warm-up, 4 runs (190 atoms): 305 to 674 s each on 16 vCPUs (AMD EPYC, Intel Xeon).", "HSE06 single point without a core hole, in VASP, from a semilocal warm-up, 4 runs (190 atoms): 979 to 1,633 s each on 16 vCPUs (AMD EPYC).", "HSE06 single point with a core hole, in VASP, from a semilocal warm-up, 6 runs (190 atoms): 978 to 1,509 s each on 16 vCPUs (AMD EPYC).", "PBEsol single points without a core hole and with each, in VASP, from a semilocal warm-up, 4 runs (190 atoms): 247 to 384 s each on 16 vCPUs (AMD EPYC).", "PBEsol single point without a core hole, in VASP, from a semilocal warm-up (190 atoms): 63 s on 16 vCPUs (Intel Xeon)."]}